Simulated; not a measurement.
{"formula": "BaFeSi4O10", "space_group": "P4/ncc", "property": "a calculation that gave no result", "of": {"calculation": "magnetocrystalline anisotropy", "settings": {"functional": "r2SCAN", "self-consistent": false}}, "method": {"name": "magnetocrystalline anisotropy, for the crystal as relaxed in r²SCAN+U (U = 2.5 eV on Fe)", "program": "dft"}, "notes": ["The remaining notes are on the crystal's structure and ground state.", "In our tests on oxides, the gap in r²SCAN with a U missed measured ones by 0.5 eV on average, and was about as often too wide as too narrow.", "r²SCAN+U can choose the wrong magnetic order, or give one to a crystal that really has none."], "caution": "The crystal's structure or ground state is in some doubt; see the notes after the results.", "structure": {"origin_choice": 2, "cell": {"a": 7.553, "c": 16.181}, "sites": [["Ba", "4b", 0.75, 0.25, 0], ["Fe", "4c", 0.25, 0.25, 0.0926], ["Si", "16g", 0.0174, 0.0666, 0.3456], ["O", "8f", 0.529, 0.471, 0.25], ["O", "16g", 0.0035, 0.2204, 0.863], ["O", "16g", 0.0236, 0.1134, 0.0902]], "relaxed_in": "r²SCAN+U (U = 2.5 eV on Fe)", "starting_structure": "a measured one from the Crystallography Open Database"}, "ground_state": {"method": "r²SCAN+U", "program": "dft", "energy_above_hull_meV_per_atom": 0, "magnetic_order": "ferromagnetic", "kind_of_order_is_decided_in_this_method": false}, "notes_on_the_results": {"notes": ["The anisotropy is not settled, since the spins' response to spin–orbit coupling comes out unstable. An unstable response may be the method's fault, or the calculated collinear order may be no minimum.", "The remaining notes are on the crystal's structure and ground state.", "The magnetic order is undecided, since the lowest states are too close to rank with confidence.", "The gap depends on the order: in r²SCAN+U and on the same k-points, another state, with opposed spins and no net moment, has a gap that is 0.17 eV wider."]}, "run_times": {"this_calculation": ["r²SCAN single point with force-theorem magnetic anisotropy, stopped by an error, 3 runs (64 atoms, 18 k-points, spin-polarised): 2.2 to 4.2 min each on 16 vCPUs (AMD EPYC), summing to 9.0 min."]}}